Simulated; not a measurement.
{"formula": "RbNaLiAs", "space_group": "R3m", "property": "refractive index and optical absorption", "method": {"name": "r²SCAN+rVV10 by independent particles, moved to HSE06's gap, without excitons, local fields, phonons or spin–orbit coupling", "program": "dft", "known_error": "In our tests on 54 crystals with direct gaps over 1.2 eV, it missed the refractive index measured below the gap by 3% on average, while Abbe numbers were about a quarter too high, and absorption near the edge was often only half the measured."}, "caution": "Some of these results are doubtful; see the notes after them.", "values": {"refractive_index_at_long_wavelengths": 2.63, "electronic_permittivity": 6.94, "refractive_index_at_589_nm": 2.88, "refractive_index_at_589_nm_by_polarisation": {"across c": 2.71, "along c": 3.24}, "birefringence_at_long_wavelengths": 0.039, "birefringence_at_589_nm": 0.531, "abbe_number": null, "onset_of_direct_absorption_at_1_per_μm_eV": 0.54, "onset_above_band_gap_eV": 0.07, "onset_of_direct_absorption_at_10_per_μm_eV": 2.04, "direct_absorption_at_589_nm_per_μm": 11, "efficiency_of_an_ideal_solar_cell_0.5_μm_thick_by_direct_absorption_percent": 12.8}, "structure": {"cell": {"a": 4.733, "c": 18.502}, "sites": [["Rb", "3a", 0, 0, 0], ["Na", "3a", 0, 0, 0.1822], ["Li", "3a", 0, 0, 0.4634], ["As", "3a", 0, 0, 0.7971]], "relaxed_in": "r²SCAN+rVV10", "starting_structure": "a calculated one from the Alexandria database"}, "ground_state": {"method": "r²SCAN+rVV10", "program": "dft", "energy_above_hull_meV_per_atom": 56, "magnetic_order": "none"}, "notes_on_the_results": {"notes": ["Every transition is moved up by 0.26 eV, which makes the least direct gap 0.52 eV, as in HSE06. The band gap in HSE06 is 0.48 eV, and without phonons nothing is absorbed between the two.", "The transition across r²SCAN+rVV10's least direct gap, at Γ, is allowed: its Kane energy 2|p|²/m is 1.60 eV, as a mean over polarisations (2.4 across c and 0.00 along c). That is summed over the 2 transitions within about 0.03 eV of the lowest.", "Some polarisation reaches 1 per μm at 0.53 eV, and at 1.16 eV all of them do, a spread of 0.63 eV. By axis, it is first reached at 0.53 eV across c and 1.16 eV along c.", "Up to 8 eV, the mean ε₂, smoothed by 0.1 eV, has peaks of 1.7 at 0.8 eV, 13 at 2.7 eV, 7.3 at 4.0 eV and 7.2 at 4.9 eV.", "Light of 589 nm lies above the direct gap, so the index there is the real part of a complex one, which we haven't tested and which can change fast with the wavelength. The mean index rises by 1.0709 from 656 to 486 nm, for an Abbe number of 1.8, which doesn't count, since the crystal absorbs at or near those wavelengths.", "Sunlight (AM1.5G) offers 66.8 mA/cm² above the band gap of 0.48 eV, of which a film 500 nm thick on a mirror, with no reflection at its front, absorbs 63.1. With only the radiative loss of a perfect absorber with that gap, a film's efficiency would be 12.8%.", "Spin–orbit coupling, which is left out, narrows the least direct gap by 0.09 eV, and may move the onsets by as much.", "The onsets share the error of HSE06's gap. In our tests on 27 semiconductors to which it gave under 1 eV, HSE06 missed the measured gap by 0.2 eV on average.", "The remaining notes are on the crystal's structure and ground state.", "In r²SCAN+rVV10, a gap as narrow as this crystal's is often half the real one, or less."]}, "run_times": {"this_property": ["HSE06 single point with band energies, 2 runs (4 atoms, 196 k-points): 25 s (bands at 3 k-points) and 32 s (bands at 2 k-points) on 16 vCPUs (Intel Xeon).", "r²SCAN+rVV10 single point with independent-particle optics (4 atoms, 320 k-points, 40 bands, k·p interpolation between the k-points): 26 s on 4 vCPUs (Intel Xeon).", "r²SCAN+rVV10 single point with independent-particle optics (4 atoms, 320 k-points, 1 k-point for the optics, 6 empty bands): 21 s on 4 vCPUs (Intel Xeon).", "Together these used 18 vCPU-minutes."]}}